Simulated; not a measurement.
{"formula": "RbLuTe2", "space_group": "P6_3/mmc", "property": "refractive index and optical absorption", "method": {"name": "r²SCAN with spin–orbit coupling, by independent particles, with the shift that would give HSE06's gap without the coupling, and without excitons, local fields or phonons", "program": "dft", "known_error": "In our tests it missed 15 measured gaps of compounds of Tl, Pb or Bi by 0.4 eV on average, mostly too low, and eight refractive indices were 4% too high."}, "notes": ["Each transition is smeared by 0.1 eV, which limits how well an onset is placed.", "The onsets share the error of HSE06's gap. In our tests on 150 semiconductors to which it gave 1 to 4 eV, HSE06 missed the measured gap by 0.3 eV on average, and was up to about 1 eV too narrow in ionic ones.", "The remaining notes are on the crystal's structure and ground state.", "The gap in r²SCAN+rVV10 is typically 20 to 30% too narrow, by our tests.", "With spin–orbit coupling a gap in r²SCAN+rVV10 is usually too narrow, so it needn't be nearer the real one than the gap without."], "structure": {"cell": {"a": 4.402, "c": 16.896}, "sites": [["Rb", "2c", "1/3", "2/3", 0.25], ["Lu", "2a", 0, 0, 0], ["Te", "4f", "1/3", "2/3", 0.599]], "relaxed_in": "r²SCAN+rVV10", "starting_structure": "a calculated one from the Alexandria database"}, "values": {"refractive_index_at_long_wavelengths": 2.48, "electronic_permittivity": 6.14, "refractive_index_at_589_nm": 2.75, "refractive_index_at_589_nm_by_polarisation": {"across c": 2.83, "along c": 2.59}, "birefringence_at_long_wavelengths": 0.135, "birefringence_at_589_nm": 0.237, "abbe_number": null, "onset_of_direct_absorption_at_1_per_μm_eV": 2.76, "onset_above_band_gap_eV": 1.01, "onset_of_direct_absorption_at_10_per_μm_eV": 2.9, "direct_absorption_at_589_nm_per_μm": 0, "efficiency_of_an_ideal_solar_cell_0.5_μm_thick_by_direct_absorption_percent": 4.8}, "ground_state": {"method": "r²SCAN+rVV10", "program": "dft", "energy_above_hull_meV_per_atom": 0, "magnetic_order": "none"}, "notes_on_the_results": {"notes": ["Every transition is moved up by 0.39 eV, which without the coupling would make the least direct gap 2.93 eV, as in HSE06. The coupling narrows r²SCAN's least direct gap by 0.33 eV, to 2.21 eV, which the shift makes 2.61 eV. It narrows r²SCAN's band gap by 0.30 eV, and the same change turns the 2.05 eV in HSE06 into 1.75 eV.", "The polarisations' onsets lie close together: their spread, from where one reaches 1 per μm to where all do, is 0.03 eV.", "Up to 10 eV, the mean ε₂, smoothed by 0.1 eV, has peaks of 8.1 at 3.4 eV and 8.9 at 6.7 eV.", "The mean index rises by 0.3277 from 656 to 486 nm, for an Abbe number of 5.3, which doesn't count, since the crystal absorbs at or near those wavelengths.", "Sunlight (AM1.5G) offers 21.1 mA/cm² above the band gap of 1.75 eV, of which a film 500 nm thick on a mirror, with no reflection at its front, absorbs 3.7 by direct transitions. With only the radiative loss of a perfect absorber with that gap, a film's efficiency would be 4.8%. With so indirect a gap a real film also absorbs with a phonon's help, as silicon does, and could be far more efficient.", "Without the coupling, by the same functional and shift, absorption would reach 1 per μm at 3.01 eV, which is 0.96 eV above its band gap of 2.05 eV; the index at 589 nm would be 2.71; a film's efficiency would be 3.0%."]}, "run_times": {"this_property": ["r²SCAN single point, 2 runs (8 atoms): 11 s (50 k-points) and 16 s (243 k-points) on 4 vCPUs (Intel Xeon).", "r²SCAN single point with band energies, 2 runs (8 atoms, 50 k-points): 13 s (bands at 8 k-points) and 18 s (bands at 47 k-points) on 4 vCPUs (Intel Xeon).", "HSE06 single point with band energies (8 atoms, 50 k-points, bands at 3 k-points): 23 s on 16 vCPUs (Intel Xeon).", "r²SCAN+SOC single point with band energies (8 atoms, 50 k-points, with a search for the band edges over many further k-points): 16 s on 16 vCPUs (Intel Xeon).", "r²SCAN+SOC single point with independent-particle optics (8 atoms, 72 k-points, 9,000-point k-mesh for the optics, 250 bands): 20 min on 16 vCPUs (Intel Xeon).", "r²SCAN single point with independent-particle optics (8 atoms, 72 k-points, 9,000-point k-mesh for the optics, 125 bands): 40 s on 16 vCPUs (AMD EPYC).", "r²SCAN single point with independent-particle optics (8 atoms, 98 k-points, 125 bands, k·p interpolation between the k-points): 1.8 min on 4 vCPUs (Intel Xeon).", "Together these used 5.8 vCPU-hours."]}}